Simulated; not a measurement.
{"formula": "Ni5Ga3", "space_group": "Cmmm", "property": "optical response and colour of a metal", "method": {"name": "r²SCAN", "program": "dft", "known_error": "In our tests on 21 metals, its reflectance near 633 nm missed the measured one by 4 percentage points in the median, but by 19 to 28 in copper, TiN and AuAl₂, and in an earlier test by 38 in VN."}, "notes": ["The spectrum is that of independent particles, without local fields or spin–orbit coupling. The free electrons' damping isn't calculated, but taken as 0.1 eV. The transitions between bands are smeared by 0.1 eV, and their lifetimes, which would smooth peaks and dips, are left out.", "A reflectance is a flat surface's at normal incidence, and the colour is that of its mirror reflection in daylight. They and ε are means over polarisations. The film is free-standing and has that mean ε, and the sunlight is AM1.5G. The sphere is far smaller than the wavelength, and a value for a range is a mean over photon energy.", "The lowest plasmon is taken as the first energy at which ε₁ rises through zero with an ε₂ under 2, or under 5 if that zero is sharp. The strongest peak of energy loss can lie far higher. Over 8 eV ε₁ often grazes zero, so the plasmon can be many eV wide, and another zero could have counted. Its energy hasn't been tested against measurement."], "structure": {"cell": {"a": 6.685, "b": 7.437, "c": 3.7}, "sites": [["Ni", "2a", 0, 0, 0], ["Ni", "4e", 0.25, 0.25, 0], ["Ni", "4h", 0.2749, 0, 0.5], ["Ga", "2b", 0.5, 0, 0], ["Ga", "4j", 0, 0.219, 0.5]], "relaxed_in": "r²SCAN", "starting_structure": "a measured one from the Crystallography Open Database"}, "values": {"unscreened_plasma_energy_of_free_electrons_eV": 4.06, "least_unscreened_plasma_energy_over_polarisations_eV": 3.67, "polarisation_of_plasmon_and_onset": "along a", "lowest_plasmon_eV": 17.6, "interband_onset_eV": null, "reflectance_percent": {"450 nm": 46, "550 nm": 58, "633 nm": 63, "650 nm": 65}, "permittivity_at_633_nm": {"ε1": -9.3, "ε2": 17}, "interband_ε2": {"0.5 eV": 45, "0.75 eV": 64, "1 eV": 47, "1.25 eV": 43, "1.5 eV": 33, "2 eV": 16, "3 eV": 8.7, "5 eV": 11}, "plasmonic_quality_−ε1/ε2_at_633_nm": 0.55, "colour_CIELAB": {"L*": 81, "a*": 0, "b*": 11, "C*": 11}, "sunlight_absorbed_by_an_opaque_piece_percent": 38, "daylight_through_a_10_nm_film_percent": 30, "width_of_hyperbolic_range_eV": 0.0, "absorption_of_a_small_sphere_in_water_um2_per_um3": {"400 to 700 nm": 22, "700 to 1350 nm": 3.9}, "mean_interband_ε2_from_800_to_2500_nm": 49}, "ground_state": {"method": "r²SCAN", "program": "dft", "energy_above_hull_meV_per_atom": 0, "magnetic_order": "none"}, "notes_on_the_results": {"notes": ["The free electrons' plasma energy is 4.06 eV (4.5 along a, 3.7 along b and 4.0 along c). The plasmon is given for light polarised along a, where the crystal conducts best. That polarisation's ε₁ first rises through zero at 0.54 eV, but with an ε₂ of 83 that is too damped to count as a plasmon. The lowest zero that is sharp, or has little loss, is the plasmon at 17.60 eV.", "Up to 8 eV, the mean ε₂ of the transitions between bands has local peaks of 67 at 0.7 eV and 12 at 4.8 eV. For light polarised along a, the ε₂ of the transitions between bands is already over 1 at 0.3 eV, the lowest energy that is looked at, so no onset is given. A clear window, in which it stays under 1 just above the plasmon, is looked for only where the plasmon lies under 5 eV.", "At 633 nm, depending on the polarisation, it reflects 69% along a, 60% along b and 61% along c, a contrast of 9 points.", "Between 0.5 and 5 eV, a small sphere of it in water absorbs with its most prominent peak at 3.44 eV, where its cross-section for each volume is 35 μm² per μm³ and ε is −0.87 + 7.9i for the polarisation that absorbs most. The sphere's plasmon needs ε₁ near −3.5 and a small ε₂.", "From 5.11 eV to 6.03 eV, ε₁ is negative for one polarisation and positive for another, and that is the widest of several such stretches. But to count as hyperbolic it has to be larger in size than ε₂ in both, and no such range is 0.05 eV wide. Within that stretch it comes nearest at 5.72 eV, where ε is −2.1 + 8.5i along a, 1.3 + 9.6i along b and −0.07 + 9.7i along c."]}, "run_times": {"this_property": ["r²SCAN single point with independent-particle optics (8 atoms, 700 k-points, 56 empty bands): 43 min on 4 vCPUs (AMD EPYC)."]}}